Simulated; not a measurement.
{"formula": "BaSiTeO6", "space_group": "P312", "property": "lattice thermal conductivity", "of": {"temperature_K": 300}, "method": {"name": "the phonons' Boltzmann equation with three-phonon, four-phonon and isotope scattering, and wave-like tunnelling between branches, on forces from r²SCAN", "program": "The DFT code, phono3py 4.13 and FourPhonon 1.3, with our own scripts for the force constants", "known_error": "In our test of r²SCAN near 300 K on 44 crystals that are bonded in three dimensions, it lay typically 13% above single crystals' measured values and 50% above polycrystals', and one in ten was off by a factor of 2."}, "notes": ["The crystal is taken as perfectly ordered, and any mixing of its elements on one kind of site, as in a solid solution, would usually lower the conductivity, and greatly if their masses differ widely.", "The conductivity is a mean over directions, for the perfect lattice as it is at 0 K, whether or not that survives to this temperature.", "The force constants were fitted to the forces in 158 randomly displaced supercells, with Born charges found by perturbation theory with r²SCAN.", "The strongest bonds set the cubic forces' share, which says little of a loosely held atom.", "The carriers' medians are weighted by the heat that each mode carries, and that of the free path needn't be the product of the other two. These medians follow whichever modes still carry the heat, so more scattering can raise them.", "The carriers' speed along a direction is only its part that way, and the figures that name no direction are of the mean.", "Branches are counted from the lowest at each wavevector.", "The phonons' mesh has 1,089 wavevectors, and a listed mode's share of the heat is that of all its equivalent wavevectors together. The modes nearest Γ also stand for the longer waves that the mesh misses, so their shares, and those of the lowest frequencies, depend on the mesh.", "Tunnelling between branches is in the conductivity, and is left out of the shares of the heat and of the medians.", "The grains' walls are taken to scatter every phonon. The values by axis within one grain include tunnelling.", "Wavevectors q are in the reciprocal axes of the conventional cell.", "The values leave out spin–orbit coupling.", "The remaining notes are on the crystal's structure and ground state.", "The gap in r²SCAN is typically 20 to 30% too narrow, by our tests."], "structure": {"cell": {"a": 4.98, "c": 5.849}, "sites": [["Ba", "1a", 0, 0, 0], ["Si", "1d", "1/3", "2/3", 0.5], ["Te", "1f", "2/3", "1/3", 0.5], ["O", "6l", 0.0185, 0.3964, 0.6794]], "relaxed_in": "r²SCAN", "starting_structure": "a calculated one, made by putting other elements into a structure from the Materials Project or the Crystallography Open Database and relaxing it with the learned potential PET-OMat"}, "values": {"conductivity_W_per_m_K": 8.7, "conductivity_by_axis_W_per_m_K": {"a": 11, "b": 11, "c": 4.9}, "isotopically_pure_conductivity_W_per_m_K": 8.8, "conductivity_in_100_nm_grains_W_per_m_K": 6.0, "conductivity_by_axis_within_one_100_nm_grain_W_per_m_K": {"a": 7.5, "b": 7.5, "c": 3.1}, "frequency_below_which_heat_is_carried_in_100_nm_grains_cm-1": {"50%": 93, "90%": 265}, "percent_of_heat_by_the_lowest_three_branches_in_100_nm_grains": 54, "lattice_thermal_diffusivity_mm2_per_s": 4.2, "isochoric_heat_capacity_MJ_per_m3_K": 2.07, "heat_carriers": {"median_free_path_nm": 29, "median_speed_km_per_s": 2.8, "median_lifetime_ps": 11, "percent_of_heat_capacity_that_carries_half_the_heat": 2.7}, "heat_carriers_along_the_best_direction": {"median_speed_km_per_s": 2.2, "median_lifetime_ps": 10, "percent_of_heat_capacity_that_carries_half_the_heat": 1.8}, "heat_carriers_along_the_worst_direction": {"median_speed_km_per_s": 2.0, "median_lifetime_ps": 15, "percent_of_heat_capacity_that_carries_half_the_heat": 0.6}, "frequency_below_which_heat_is_carried_cm-1": {"50%": 77, "90%": 212}, "percent_of_heat_by_frequency_cm-1": {"0 to 50": 26, "50 to 100": 39, "100 to 150": 13, "150 to 200": 10, "200 to 250": 4, "250 to 300": 1, "300 to 350": 2, "over 350": 4}, "percent_of_heat_by_branch": {"1": 16, "2": 19, "3": 29, "4": 6, "5": 8, "6": 10, "7 to 27": 12}, "modes_that_carry_the_most_heat": [{"branch": 3, "at": "q = (1/11, 0, 0)", "equivalent_wavevectors": 6, "frequency_cm-1": 49, "speed_km_per_s": 6.5, "lifetime_ps": 51, "percent_of_heat": 8.4}, {"branch": 3, "at": "q = (1/11, 0, 1/9)", "equivalent_wavevectors": 12, "frequency_cm-1": 55, "speed_km_per_s": 5.9, "lifetime_ps": 18, "percent_of_heat": 4.1}, {"branch": 2, "at": "q = (1/11, 0, 1/9)", "equivalent_wavevectors": 12, "frequency_cm-1": 33, "speed_km_per_s": 3.3, "lifetime_ps": 42, "percent_of_heat": 3.1}, {"branch": 1, "at": "q = (1/11, 0, 1/9)", "equivalent_wavevectors": 12, "frequency_cm-1": 30, "speed_km_per_s": 3.7, "lifetime_ps": 29, "percent_of_heat": 2.6}, {"branch": 3, "at": "q = (0, 0, 1/9)", "equivalent_wavevectors": 2, "frequency_cm-1": 34, "speed_km_per_s": 5.2, "lifetime_ps": 70, "percent_of_heat": 2.4}, {"branch": 2, "at": "q = (1/11, 0, 0)", "equivalent_wavevectors": 6, "frequency_cm-1": 28, "speed_km_per_s": 4.0, "lifetime_ps": 30, "percent_of_heat": 1.8}, {"branch": 2, "at": "q = (1/11, 0, 2/9)", "equivalent_wavevectors": 12, "frequency_cm-1": 51, "speed_km_per_s": 3.2, "lifetime_ps": 20, "percent_of_heat": 1.1}, {"branch": 2, "at": "q = (1/11, 1/11, 0)", "equivalent_wavevectors": 6, "frequency_cm-1": 45, "speed_km_per_s": 3.4, "lifetime_ps": 32, "percent_of_heat": 1.1}], "heat_capacity_weighted_anharmonic_linewidth_percent_of_frequency": 1.0, "cubic_forces_at_classical_thermal_displacements_percent_of_harmonic": 12, "four_phonon_percent_of_heat_carrying_phonons_scattering": 5, "tunnelling_percent_of_conductivity": 2}, "ground_state": {"method": "r²SCAN", "program": "dft", "energy_above_hull_meV_per_atom": 18, "magnetic_order": "none"}, "notes_on_the_results": {"notes": ["The conductivity would be 6% higher without four-phonon scattering, and 1% lower in the relaxation-time approximation.", "Our own correction for the longest sound waves, which phono3py's mesh samples poorly, gives 10% of the conductivity.", "By the fitted force constants, the lowest optical mode at Γ is 95 cm⁻¹, moving the atoms mostly perpendicular to c, with 64% of its kinetic energy on Ba, 18% on Te and 15% on O; and the lowest mode of the waves that double the cell, at L, is 60 cm⁻¹, moving the atoms mostly perpendicular to c, with 67% of its kinetic energy on Ba, 16% on Te and 14% on O. A mode can be low because its atoms are heavy, so these shares needn't show which atom is held most loosely.", "A separate calculation of its harmonic spectrum, by frozen waves, found no imaginary mode at its own wavevectors."]}, "run_times": {"this_property": ["Drawing of randomly displaced supercells: 1 s on 4 vCPUs (AMD EPYC).", "r²SCAN single point, 158 runs: from 8 s (27 atoms, 2×2×2 k-mesh) to 29 s (36 atoms, 12 k-points) on 4 vCPUs, summing to 41 min.", "r²SCAN single point, 4 runs (45 atoms, 12 k-points): 5 to 10 s each on 16 vCPUs (AMD EPYC), summing to 29 s.", "r²SCAN DFPT permittivity and Born charges with their ground state (9 atoms, 81 k-points, further k-points of its own for the field's response): 17 s on 4 vCPUs (AMD EPYC).", "phono3py and FourPhonon, phonon Boltzmann transport with three-phonon scattering and randomly sampled four-phonon processes, after a fit of force constants to given forces (9 atoms, 1,089 three-phonon q-points): 3.6 min on 16 vCPUs (AMD EPYC).", "Together these used 3.8 vCPU-hours."]}}